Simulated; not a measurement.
{"formula": "InGa3N4", "space_group": "P3m1", "property": "band gap under pressure", "method": {"name": "r²SCAN, from cells of slightly less and more volume with the shape and atoms relaxed, at 0 K", "program": "dft", "known_error": "In our tests of r²SCAN on nine mostly stiff crystals without moments, the gap's dE/d ln V was on average 1.0 eV from the measured one and its dE/dP 7 meV per GPa, though a soft crystal's error per GPa can be many times that."}, "values": {"gap_slope_with_pressure_meV_per_GPa": 20.2, "gap_slope_with_log_volume_eV": -3.56, "least_direct_gap_slope_with_log_volume_eV": -3.56, "hydrostatic_bulk_modulus_GPa": 176}, "structure": {"cell": {"a": 3.267, "c": 10.718}, "sites": [["In", "1a", 0, 0, 0], ["Ga", "1a", 0, 0, 0.4997], ["Ga", "1b", "1/3", "2/3", 0.2605], ["Ga", "1b", "1/3", "2/3", 0.7387], ["N", "1a", 0, 0, 0.2031], ["N", "1a", 0, 0, 0.6814], ["N", "1b", "1/3", "2/3", 0.4422], ["N", "1b", "1/3", "2/3", 0.9181]], "relaxed_in": "r²SCAN", "starting_structure": "a calculated one from the Alexandria database"}, "ground_state": {"method": "r²SCAN", "program": "dft", "energy_above_hull_meV_per_atom": 64, "band_gap_eV": 1.07, "magnetic_order": "none"}, "notes_on_the_results": {"notes": ["With 2% less and more volume (steps of 0.02 in ln V), and the shape and atoms relaxed, the pressure changes by +3.68 and −3.37 GPa, which is a bulk modulus of 176 GPa. Each 1% of volume changes a by 0.35% and c by 0.29%.", "The r²SCAN gap changes by +70 meV when squeezed and by −72 meV when stretched, so dE/d ln V is −3.56 eV and dE/dP is 20.2 meV per GPa.", "The gap stays direct, so the least direct gap has nearly the same slope.", "The remaining notes are on the crystal's structure and ground state.", "At its size, the gap in r²SCAN is typically 20 to 40% too narrow, by our tests, and can be under half the real one."]}, "run_times": {"this_property": ["r²SCAN relaxation in a fixed cell, 5 runs (8 atoms, 576 k-points): from 6 s (1 step) to 12 s (5 steps) on 16 vCPUs (AMD EPYC), summing to 41 s.", "r²SCAN single point with band energies, 3 runs (8 atoms, bands at 50 k-points): from 7 s to 8 s (both of those: 144 k-points) on 4 vCPUs (AMD EPYC), summing to 22 s.", "Together these used 12 vCPU-minutes."]}}